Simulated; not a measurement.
{"formula": "CdCr2SnO6", "space_group": "R3", "property": "refractive index and optical absorption", "method": {"name": "r²SCAN+U by independent particles, moved to HSE06's gap, without excitons, local fields, phonons or spin–orbit coupling", "program": "dft", "known_error": "We have no test on magnets, and in our tests on 54 other crystals with direct gaps over 1.2 eV, it missed the refractive index measured below the gap by 3% on average."}, "notes": ["In a magnet one shift for all transitions is crude, and those within an ion's own shell, which colour many such crystals, are missing.", "The onsets share the error of HSE06's gap. In our tests on 44 magnetic insulators of 3d metals, HSE06 missed the measured gap, mostly an edge of absorption, by 0.7 eV on average, and was usually too wide.", "The remaining notes are on the crystal's structure and ground state.", "In our tests on oxides, the gap in r²SCAN with a U missed measured ones by 0.5 eV on average, and was about as often too wide as too narrow.", "r²SCAN+U can choose the wrong magnetic order, or give one to a crystal that really has none."], "structure": {"cell": {"a": 5.257, "c": 13.861}, "sites": [["Cd", "3a", 0, 0, 0], ["Cr", "3a", 0, 0, 0.2222], ["Cr", "3a", 0, 0, 0.7259], ["Sn", "3a", 0, 0, 0.5195], ["O", "9b", 0.0342, 0.3422, 0.8], ["O", "9b", 0.0782, 0.7235, 0.2944]], "relaxed_in": "r²SCAN+U (U = 1 eV on Cr)", "starting_structure": "a calculated one from the Alexandria database"}, "values": {"refractive_index_at_long_wavelengths": 2.13, "electronic_permittivity": 4.52, "refractive_index_at_589_nm": 2.19, "refractive_index_at_589_nm_by_polarisation": {"across c": 2.2, "along c": 2.16}, "birefringence_at_long_wavelengths": 0.035, "birefringence_at_589_nm": 0.036, "abbe_number": 26, "onset_of_direct_absorption_at_1_per_μm_eV": 4.09, "onset_above_band_gap_eV": 0.49, "onset_of_direct_absorption_at_10_per_μm_eV": 4.54, "direct_absorption_at_589_nm_per_μm": 0, "efficiency_of_an_ideal_solar_cell_0.5_μm_thick_by_direct_absorption_percent": 0.0}, "ground_state": {"method": "r²SCAN+U", "program": "dft", "energy_above_hull_meV_per_atom": 75, "magnetic_order": "antiferromagnetic"}, "notes_on_the_results": {"notes": ["Every transition is moved up by 1.21 eV, which makes the least direct gap 3.89 eV, as in HSE06. The band gap in HSE06 is 3.60 eV, and without phonons nothing is absorbed between the two.", "The transition across r²SCAN+U's least direct gap is weak: its Kane energy 2|p|²/m is 0.12 eV, as a mean over polarisations (0.17 across c and 0.00 along c). That is summed over the 2 transitions within about 0.03 eV of the lowest. The first transition at that point whose mean Kane energy is 1 eV or more lies 0.72 eV higher.", "Up to 11 eV, the mean ε₂, smoothed by 0.1 eV, has a peak of 6.1 at 7.2 eV."]}, "run_times": {"this_property": ["HSE06 single point (20 atoms, 32 k-points, spin-polarised): 11 s on 16 vCPUs (AMD EPYC).", "r²SCAN+U single point with independent-particle optics (20 atoms, 256 k-points, 170 bands, k·p interpolation between the k-points, spin-polarised): 48 s on 16 vCPUs (AMD EPYC).", "r²SCAN+U single point with independent-particle optics (20 atoms, 256 k-points, 1 k-point for the optics, 50 empty bands, spin-polarised): 47 s on 16 vCPUs (Intel Xeon).", "Together these used 28 vCPU-minutes."]}}